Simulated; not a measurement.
{"fragment": "CH2CHCH", "formula": "C3H4", "covered_by": "Si*, 18 in the cell, or 16.1 a nm²", "face": "CoSi₂(111)", "about": "Part of a network of reactions for the thermal atomic layer deposition of CoSi2 on itself. The slab was cut from the crystal at rev-vdW-DF2's lattice (a = 5.349 Å), and is 10.7 Å thick, with its lowest 50% of atoms held and Si outermost. In rev-vdW-DF2 it had the lowest surface energy of 18 endings of 9 low-index faces that aren't polar, each in its smallest cell, at chemical potentials midway between those of the film's equilibria with its two neighbouring solids. In rev-vdW-DF2's tests of this slab with Cl, CO and an adatom, a finer k-mesh than the energies' moved an energy of adsorption by up to 0.02 eV (1.6%), a wider cell (where the site was the same) by 0.01 eV (1.2%), and more held layers by 0.09 eV (7.5%), where the percentages are of those energies' mean size.", "method": "Plane-wave PAW DFT in our DFT code. rev-vdW-DF2 made the structures and vibrations, from starts that learned potentials proposed, and r²SCAN+rVV10, optB88-vdW and RPBE are single points on those structures. optB88-vdW is close kin to rev-vdW-DF2, so their agreement shows little. RPBE has no dispersion, so it binds large fragments too weakly, to the slab and to each other. A star marks what is adsorbed. Energies are electronic, with no zero-point energy unless they say so. PET-MAD ran with D3 dispersion. The slab is Co36Si72, with its lowest 54 atoms held, in a cell of 1.12 nm² by 30 Å, with a dipole correction. Its k-mesh is 2×2 shifted for structures and 3×3 shifted for energies, which are extrapolated from a Gaussian smearing of 0.2 eV. Each energy had a search for lower electronic states. rev-vdW-DF2's also tested for a magnet, and the other methods have spin only where it found one. In a bond or a structure the slab's atoms are marked (s) and the layer's (l), and z is from the slab's highest atom under the layer alone. Atoms count as bonded within 1.22 times the sum of their covalent radii plus 0.1 Å, and hollows of different stacking aren't told apart. Wavenumbers are with the slab held still, so by the reduced mass the stretch of a bond to one of its atoms is too low, by up to about half where that atom is much the lighter. The layer is held still too, so the stretch of a heavy atom's bond to one of its light atoms can be several times too low. The layer serves as the surface. Its atoms stay near their places in the lowest arrangement found in which all touch the slab, and none of the slab's moves by over about 1.8 Å. Each energy is taken against that layer alone. Whatever the equation names is added to the whole layer. Whether such a layer would form, or last at a process's temperature, isn't tested here.", "the_layer_alone_in_rev-vdW-DF2": {"copies_by_their_bonds": {"Si to 1 Si": 9, "Si to 1 Co and 3 Si": 9}, "contacts_of_bonding_length_between_copies": {"Si–Si": 27}}, "known_errors": ["Against 9 binding energies of H, O and small molecules on Ru, Rh and Ir, derived from measurements, the mean absolute error was 0.33 eV (29% of the mean size) in rev-vdW-DF2, 0.49 (43%) in r²SCAN+rVV10, 0.33 (29%) in optB88-vdW and 0.29 (25%) in RPBE. In rev-vdW-DF2, all of them were too strong. RPBE's error is mostly that of NH₃ and two alkanes, which it binds too weakly or not at all. In rev-vdW-DF2, 7 differences between them of over 0.2 eV (0.61 on average) were 25% off, and 100% had the right sign. So rev-vdW-DF2 missed our pass mark (0.2 eV and 25%, with differences under 50% off and 85% right in sign). Trends between faces are barely tested. No measured case had a halogen, a precursor or a large ligand, or was on Mo or a compound.", "That check is of clean faces. Among spectators only two values were checked, water's binding among O on Ru and CO's barrier to burning among O on Rh (with 0.44 of a layer, against the measured 0.5), and the mean absolute error was 0.18 eV (20% of the mean size) in rev-vdW-DF2, 0.33 (37%) in r²SCAN+rVV10, 0.18 (21%) in optB88-vdW and 0.27 (30%) in RPBE. These are too few for a pass.", "A lower arrangement may exist. A fragment that is no step's reactant has seldom had such a start.", "Of 161 random states and tops on covered faces, a search twice as long from another seed found one lower by over 0.1 eV for 29 (18%), by 1.12 eV at most, and only a higher one for 25. It found one for 1 of the 2 that had none.", "In 14 random cases with no spin in the narrower cells, VASP's r²SCAN+rVV10 gave the saddles' heights over their two ends within 0.008 eV of this program's on average (1.0% of their mean size), and 0.04 eV at worst."], "search": "The learned potential PET-MAD relaxed 112 starts, and then 64 changes to the lowest. Another learned potential relaxed the lowest again, with more starts. DFT relaxed 2 of the proposed structures.", "reaction": "3 CH4(g) → CH2CHCH* + 4 H2(g)", "its_energy_eV": {"covered": {"rev-vdW-DF2": 2.59, "r²SCAN+rVV10": 2.76, "optB88-vdW": 2.49, "RPBE": 3.41, "range": "0.92 eV, 33% of their mean size (0.27 eV without RPBE)", "signs": "agree"}, "clean": {"rev-vdW-DF2": 2.75, "r²SCAN+rVV10": 2.87, "optB88-vdW": 2.79, "RPBE": 3.79}}, "rise_from_the_clean_face_eV": {"rev-vdW-DF2": -0.16, "r²SCAN+rVV10": -0.11, "optB88-vdW": -0.3, "RPBE": -0.38, "range": "0.27 eV, 114% of their mean size (0.19 eV without RPBE)", "signs": "agree"}, "in_rev-vdW-DF2": {"bonded": "C to 1 Si (×2)", "bonded_on_the_clean_face": "C to 1 Co and 1 Si; C to 1 Co; C to 1 Si", "bonds_to_the_slab_Å": {"C1–Si(l)": [1.88], "C5–Si(l)": [1.92]}, "own_bonds_Å": {"C1–H2": 1.1, "C1–C3": 1.35, "C3–H4": 1.1, "C3–C5": 1.51, "C5–H6": 1.11, "C5–H7": 1.11}, "bader_charge_e": -1.24, "bader_charges_e": {"C1": -0.72, "H2": 0.04, "C3": -0.01, "H4": 0.03, "C5": -0.64, "H6": 0.04, "H7": 0.04}, "work_function_eV": {"the_layer_alone": 5.13, "with_it": 4.54}, "structure_Å": "C1 0.00 0.00 4.38; H2 0.39 0.76 5.08; C3 -0.61 -1.05 4.96; H4 -0.64 -1.03 6.06; C5 -1.28 -2.31 4.44; H6 -0.74 -3.18 4.86; H7 -2.29 -2.36 4.89; Si(l) 0.27 0.40 2.57; Si(l) -1.50 -2.66 2.57"}, "run_times": ["a search for a fragment's layers with the learned potential PET-MAD (134 atoms): 4,875 s on 16 vCPUs (AMD EPYC).", "anneals by molecular dynamics, and relaxations with a learned potential, and not DFT (126 atoms): 145 s on one shared H100.", "relaxations with a learned potential, and not DFT, 2 runs (126 to 133 atoms): 2 to 10 s each on one shared H100.", "rev-vdW-DF2 relaxation of a slab in our DFT code, 5 runs (126 to 133 atoms): 55 to 350 s each on 16 vCPUs (AMD EPYC, Intel Xeon).", "rev-vdW-DF2 single point on a slab in our DFT code, with a search for lower electronic states, 4 runs (126 to 133 atoms): 33 to 470 s each on 16 vCPUs (AMD EPYC).", "a search for a fragment's poses with the learned potential PET-MAD (133 atoms): 1,268 s on 16 vCPUs (Intel Xeon).", "r²SCAN+rVV10 single point on a slab in our DFT code, with a search for lower electronic states, 2 runs (126 to 133 atoms): 220 to 455 s each on 16 vCPUs (AMD EPYC, Intel Xeon).", "optB88-vdW single point on a slab in our DFT code, with a search for lower electronic states, 2 runs (126 to 133 atoms): 64 to 77 s each on 16 vCPUs (AMD EPYC).", "RPBE single point on a slab in our DFT code, with a search for lower electronic states, 2 runs (126 to 133 atoms): 60 to 139 s each on 16 vCPUs (AMD EPYC, Intel Xeon).", "rev-vdW-DF2 force constants of an adsorbate by finite differences in our DFT code, 2 runs (133 atoms): 662 to 734 s each on 16 vCPUs (Intel Xeon)."]}